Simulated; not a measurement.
{"material": "amorphous SiO₂/largely crystalline HfO₂ with an oxide layer of 50% Li and 50% Mg", "family": "dipole layers between amorphous silica and largely crystalline hafnia", "design": {"dopant": "Li", "codopant": "Mg", "share": 50}, "added_cations_1e14_per_cm2": {"Li": 3.63, "Mg": 3.63}, "method": "Learned potentials made this structure. NEP89 quenched the two films, and PET-MAD relaxed them, and then, with every mass set to 25 u, melted the middle of the stack at 5000 K, held it at 3200 K for 4.5 ps, cooled it to 1400 K in 9 ps and then to 100 K, and relaxed it. r²SCAN at 500 eV (PAW, Γ point, dipole correction) then relaxed it for up to 12 steps, towards 0.12 eV/Å. Atoms tagged 0 stayed where the potentials put them, and those tagged 2 moved as one body. The undoped stacks' and crystalline oxides' values were calculated beforehand in the DFT code, with the same PAW files. A threshold shift is the vacuum step of a blank, which is the same stack with a layer of HfO₂, less this stack's.", "check_against_measurements": "This method missed its check: for six elements, differences between mean shifts were 0.32 V off, where 0.25 was allowed and predicting no change gives 0.44. That supports a large change's direction, and not its size. The other quantities are unchecked. No measured shift was compared for Li.", "limits": "There is no silicon channel, gate metal or fixed charge, and the layer was put at the interface by hand. The potentials have no explicit long-range electrostatics. PET-MAD's energies favour large dipoles more than r²SCAN's do, so it probably exaggerates differences between layers. The slab's free faces can set its gap. The melt's height is fixed by an assumed volume for each oxide, which the added thickness mostly repeats.", "note": "This is one small glass. Its step scatters from glass to glass by 0.6 to 1.2 V, depending on the layer, so only the mean of many is a prediction. A state's shares are as the DFT code divides it among the atoms, and another division would give other shares.", "zero_of_the_shifts": "The blank only adds HfO₂ to HfO₂, which should shift nothing, yet its vacuum step lies 0.26 ± 0.05 V from that of the stack with no layer, for an unknown cause. So the zero of these shifts is unsure by about that much, and those from the blank were mostly more negative than the measured ones.", "threshold_shift_of_all_cells_V": {"mean": -0.678, "standard_error": 0.085, "cells": 128, "mean_from_the_stack_with_no_layer": -0.414}, "r2SCAN": {"vacuum_step_hafnia_less_silica_eV": -0.314, "slab_gap_eV": 3.707, "highest_filled_state_shares": {"Si": 0.0, "O": 0.96, "Hf": 0.04, "Mg": 0.0, "Li": 0.0}, "lowest_empty_state_shares": {"Si": 0.01, "O": 0.43, "Hf": 0.53, "Mg": 0.01, "Li": 0.02}, "threshold_shift_V": -0.647, "largest_force_left_eV_per_angstrom": 0.118, "dopants": {"Li": {"effective_coordination_number": 3.0, "oxygen_bond_angstrom": 1.967, "share_of_its_oxygens_on_Si": 0.38, "share_of_its_oxygens_on_Hf": 0.77}, "Mg": {"effective_coordination_number": 4.33, "oxygen_bond_angstrom": 2.018, "share_of_its_oxygens_on_Si": 0.75, "share_of_its_oxygens_on_Hf": 0.56}}, "Si_O_Si_bridges": 39, "oxygens_on_one_Si": 18, "O_O_bonds": 0}, "structure_from_the_learned_potentials": {"cell_angstrom": [10.5, 10.5, 28.0], "elements": "Si O Si O O Si Si O Si O O O O Si O Si O O O O Si O Si O O Si Si Si O O O O Si O O Si O O O Si O O O Si O Si O O O O O O O Si Si O O O O O O O Si Si Si O Si O O Si O O Hf Hf Hf Hf Hf O O O Hf Hf O Hf Hf O O O O O O Hf O O O O O O Hf Hf O Hf O O O O O O Hf O O O Hf O Hf O Hf Hf O O O O O Hf O Hf O O O O O Hf Hf O Hf Hf O O O O O O O O Mg O O Mg Li Li O Mg O O Li Mg O Li", "tags": "11110010100100000000010111100001010100101010001010110011000111111111001122212222211122112112121211111212111212122212112122121212122112212111212211111111111111", "positions_angstrom": [[7.141, 4.795, 9.203], [6.536, 4.768, 12.543], [1.352, 0.73, 11.706], [1.755, 7.21, 14.497], [0.617, 8.298, 5.864], [5.634, 7.336, 8.545], [5.333, 4.249, 11.566], [6.863, 6.361, 8.994], [8.89, 0.82, 11.903], [8.092, 10.269, 7.94], [0.619, 5.64, 6.0], [4.887, 7.725, 9.921], [3.835, 1.949, 5.374], [0.667, 4.243, 6.83], [4.625, 6.351, 7.719], [8.202, 0.136, 6.346], [4.425, 3.103, 7.615], [7.179, 9.641, 5.534], [0.771, 4.534, 8.428], [8.822, 2.155, 8.575], [4.677, 1.736, 8.454], [5.852, 4.202, 10.026], [8.435, 2.931, 7.208], [2.53, 8.718, 9.644], [5.193, 2.666, 12.128], [0.352, 7.169, 15.366], [4.163, 1.522, 11.475], [1.352, 7.004, 6.46], [7.817, 1.752, 6.223], [5.42, 7.312, 5.372], [9.778, 3.491, 6.508], [10.451, 8.88, 10.407], [3.579, 0.453, 6.017], [7.373, 2.781, 16.995], [2.006, 3.444, 6.397], [3.321, 7.528, 10.358], [9.753, 10.49, 5.866], [1.272, 7.04, 8.093], [3.312, 7.697, 11.984], [5.799, 8.831, 5.939], [4.733, 0.073, 11.821], [2.869, 7.014, 5.911], [10.387, 1.442, 11.755], [7.788, 0.97, 8.989], [6.238, 1.427, 8.778], [0.658, 9.84, 6.362], [8.422, 4.662, 10.188], [2.009, 0.063, 5.807], [0.141, 6.003, 10.484], [0.725, 9.852, 7.971], [7.996, 0.649, 10.559], [8.723, 6.549, 12.204], [3.978, 0.544, 7.595], [3.627, 3.347, 6.22], [9.381, 5.366, 11.294], [1.582, 0.465, 10.141], [5.976, 8.555, 7.532], [4.214, 4.76, 5.621], [7.401, 4.099, 7.731], [9.862, 8.013, 14.386], [9.983, 4.2, 12.289], [4.001, 1.892, 9.916], [9.535, 3.129, 13.417], [1.188, 5.894, 9.247], [5.8, 2.672, 16.563], [3.98, 5.001, 11.912], [1.099, 9.518, 9.519], [8.518, 3.83, 14.48], [4.566, 9.791, 5.456], [4.319, 6.324, 6.116], [2.633, 1.728, 12.164], [2.644, 6.094, 9.947], [6.846, 4.352, 21.096], [9.433, 2.599, 22.194], [4.182, 9.601, 22.187], [4.315, 5.103, 16.097], [9.435, 9.598, 22.192], [8.286, 0.852, 22.62], [5.436, 6.1, 20.611], [2.715, 6.101, 20.807], [1.599, 4.352, 21.098], [1.213, 6.094, 18.041], [1.485, 0.94, 18.94], [2.898, 2.474, 18.441], [9.432, 6.097, 22.194], [5.477, 4.354, 22.571], [7.471, 9.156, 16.515], [8.539, 5.724, 17.928], [0.226, 7.854, 22.56], [8.778, 9.952, 12.691], [5.593, 1.069, 16.278], [1.599, 7.852, 21.091], [7.854, 6.213, 15.439], [8.285, 4.352, 22.622], [0.343, 7.856, 16.883], [0.226, 4.347, 22.568], [5.673, 6.126, 17.06], [4.056, 0.864, 18.483], [7.073, 6.49, 13.661], [0.294, 1.507, 16.02], [4.182, 9.072, 17.198], [6.848, 7.846, 21.092], [4.605, 3.406, 17.459], [2.712, 2.604, 20.81], [6.862, 0.57, 18.827], [1.398, 9.927, 12.657], [2.363, 2.068, 16.531], [0.188, 2.594, 20.612], [5.374, 9.738, 18.616], [7.967, 6.098, 20.8], [9.061, 0.64, 15.381], [5.433, 2.61, 20.611], [6.849, 0.852, 21.092], [2.712, 9.602, 20.799], [7.853, 0.558, 17.059], [5.475, 0.853, 22.559], [8.885, 4.505, 16.424], [0.72, 9.601, 18.26], [8.286, 7.844, 22.62], [10.056, 2.973, 17.096], [7.961, 2.603, 20.806], [3.036, 7.855, 22.618], [1.404, 10.241, 16.431], [4.183, 2.603, 22.197], [1.55, 7.864, 18.996], [1.596, 0.851, 21.093], [6.841, 8.363, 13.54], [3.036, 0.85, 22.618], [2.948, 4.572, 14.578], [0.184, 9.603, 20.607], [5.476, 7.852, 22.563], [7.262, 7.144, 17.301], [3.546, 0.18, 16.296], [3.035, 4.355, 22.628], [4.184, 6.102, 22.196], [3.254, 6.13, 13.439], [5.435, 9.597, 20.604], [4.969, 6.303, 14.378], [5.622, 3.543, 15.198], [2.817, 5.966, 17.072], [0.191, 6.097, 20.613], [0.325, 2.514, 14.219], [0.226, 0.846, 22.566], [7.958, 9.599, 20.81], [9.991, 8.409, 12.239], [1.73, 4.24, 18.891], [9.63, 0.302, 17.942], [3.382, 9.51, 12.722], [1.612, 9.31, 14.531], [10.141, 2.104, 18.917], [3.421, 10.038, 14.529], [8.342, 9.32, 14.565], [0.103, 5.615, 15.998], [6.621, 8.1, 18.936], [2.217, 3.03, 13.82], [6.732, 3.116, 13.648], [8.314, 2.103, 12.8], [6.372, 9.541, 12.138]]}, "structure_after_r2SCAN": {"cell_angstrom": [10.5, 10.5, 28.0], "elements": "Si O Si O O Si Si O Si O O O O Si O Si O O O O Si O Si O O Si Si Si O O O O Si O O Si O O O Si O O O Si O Si O O O O O O O Si Si O O O O O O O Si Si Si O Si O O Si O O Hf Hf Hf Hf Hf O O O Hf Hf O Hf Hf O O O O O O Hf O O O O O O Hf Hf O Hf O O O O O O Hf O O O Hf O Hf O Hf Hf O O O O O Hf O Hf O O O O O Hf Hf O Hf Hf O O O O O O O O Mg O O Mg Li Li O Mg O O Li Mg O Li", "tags": "11110010100100000000010111100001010100101010001010110011000111111111001122212222211122112112121211111212111212122212112122121212122112212111212211111111111111", "positions_angstrom": [[7.146, 4.795, 9.194], [6.554, 4.793, 12.475], [1.399, 0.745, 11.669], [1.79, 7.212, 14.426], [0.617, 8.298, 5.864], [5.634, 7.336, 8.545], [5.341, 4.266, 11.527], [6.863, 6.361, 8.994], [8.94, 0.816, 11.855], [8.092, 10.269, 7.94], [0.619, 5.64, 6.0], [4.894, 7.721, 9.918], [3.835, 1.949, 5.374], [0.667, 4.243, 6.83], [4.625, 6.351, 7.719], [8.202, 0.136, 6.346], [4.425, 3.103, 7.615], [7.179, 9.641, 5.534], [0.771, 4.534, 8.428], [8.822, 2.155, 8.575], [4.677, 1.736, 8.454], [5.859, 4.189, 9.989], [8.435, 2.931, 7.208], [2.558, 8.708, 9.585], [5.215, 2.688, 12.098], [0.378, 7.146, 15.273], [4.191, 1.548, 11.452], [1.352, 7.004, 6.46], [7.817, 1.752, 6.223], [5.42, 7.312, 5.372], [9.778, 3.491, 6.508], [10.489, 8.902, 10.398], [3.579, 0.453, 6.017], [7.426, 2.794, 16.897], [2.006, 3.444, 6.397], [3.322, 7.515, 10.324], [9.753, 10.49, 5.866], [1.272, 7.04, 8.093], [3.283, 7.696, 11.938], [5.799, 8.831, 5.939], [4.782, 0.098, 11.752], [2.869, 7.014, 5.911], [10.427, 1.441, 11.675], [7.788, 0.97, 8.989], [6.238, 1.427, 8.778], [0.658, 9.84, 6.362], [8.442, 4.661, 10.152], [2.009, 0.063, 5.807], [0.155, 6.033, 10.464], [0.725, 9.852, 7.971], [8.004, 0.63, 10.542], [8.728, 6.548, 12.145], [3.978, 0.544, 7.595], [3.627, 3.347, 6.22], [9.397, 5.37, 11.254], [1.649, 0.462, 10.11], [5.976, 8.555, 7.532], [4.214, 4.76, 5.621], [7.401, 4.099, 7.731], [9.895, 7.997, 14.292], [10.024, 4.201, 12.22], [3.998, 1.927, 9.901], [9.586, 3.128, 13.349], [1.197, 5.89, 9.235], [5.855, 2.674, 16.445], [3.995, 5.029, 11.85], [1.135, 9.523, 9.503], [8.558, 3.834, 14.388], [4.566, 9.791, 5.456], [4.319, 6.324, 6.116], [2.668, 1.748, 12.137], [2.659, 6.08, 9.911], [6.92, 4.288, 20.948], [9.507, 2.535, 22.047], [4.257, 9.538, 22.039], [4.364, 5.113, 16.05], [9.509, 9.535, 22.044], [8.36, 0.789, 22.472], [5.511, 6.036, 20.464], [2.789, 6.037, 20.659], [1.673, 4.288, 20.951], [1.238, 6.046, 17.953], [1.565, 0.882, 18.786], [2.962, 2.428, 18.322], [9.506, 6.034, 22.046], [5.551, 4.291, 22.423], [7.524, 9.158, 16.417], [8.656, 5.737, 17.807], [0.3, 7.79, 22.413], [8.821, 9.954, 12.641], [5.673, 1.077, 16.13], [1.673, 7.789, 20.943], [7.9, 6.206, 15.324], [8.359, 4.288, 22.475], [0.331, 7.829, 16.788], [0.3, 4.284, 22.42], [5.781, 6.056, 16.994], [4.138, 0.815, 18.332], [7.076, 6.516, 13.587], [0.364, 1.477, 15.935], [4.312, 9.035, 17.018], [6.922, 7.783, 20.944], [4.657, 3.38, 17.353], [2.786, 2.54, 20.663], [6.934, 0.528, 18.7], [1.447, 9.951, 12.617], [2.428, 2.041, 16.399], [0.262, 2.53, 20.465], [5.452, 9.687, 18.477], [8.041, 6.034, 20.653], [9.109, 0.658, 15.264], [5.507, 2.546, 20.463], [6.923, 0.788, 20.945], [2.786, 9.539, 20.651], [7.908, 0.566, 16.932], [5.549, 0.79, 22.412], [8.931, 4.476, 16.329], [0.769, 9.557, 18.137], [8.36, 7.781, 22.472], [10.127, 2.957, 16.987], [8.036, 2.54, 20.658], [3.11, 7.792, 22.47], [1.475, 10.194, 16.311], [4.257, 2.54, 22.049], [1.616, 7.822, 18.855], [1.671, 0.788, 20.945], [6.871, 8.386, 13.461], [3.11, 0.786, 22.47], [3.003, 4.578, 14.516], [0.259, 9.539, 20.459], [5.551, 7.788, 22.416], [7.346, 7.13, 17.182], [3.621, 0.147, 16.177], [3.109, 4.291, 22.48], [4.258, 6.039, 22.049], [3.291, 6.136, 13.401], [5.509, 9.534, 20.456], [4.997, 6.344, 14.329], [5.682, 3.568, 15.1], [2.85, 5.974, 16.985], [0.266, 6.033, 20.466], [0.375, 2.506, 14.136], [0.3, 0.783, 22.419], [8.033, 9.535, 20.662], [9.995, 8.383, 12.2], [1.798, 4.186, 18.753], [9.702, 0.3, 17.792], [3.433, 9.513, 12.624], [1.684, 9.286, 14.465], [10.213, 2.086, 18.776], [3.502, 10.034, 14.41], [8.395, 9.321, 14.499], [0.146, 5.584, 15.863], [6.703, 8.048, 18.812], [2.288, 3.011, 13.843], [6.786, 3.136, 13.565], [8.363, 2.109, 12.726], [6.452, 9.614, 12.095]]}, "run_times": ["melt and quench of 2 cells with the learned potential PET-MAD, 64 runs (158 atoms): 2,810 to 4,881 s each on 4 vCPUs (AMD EPYC, Intel Xeon).", "r²SCAN relaxation, 128 runs (158 atoms): 86 to 916 s each on 16 vCPUs (AMD EPYC, Intel Xeon).", "HSE06 single point, 4 runs (158 atoms): 367 to 1,049 s each on 16 vCPUs (AMD EPYC, Intel Xeon)."]}